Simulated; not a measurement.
{"formula": "CoBO3", "space_group": "R-3c", "property": "point defect", "of": {"defect": "Be on B's site"}, "method": {"name": "HSE06 supercell at one k-point, with the atoms held where r²SCAN left them after a search in PBEsol, and corrected for its size", "program": "VASP 6.6.1, with our DFT code for the band gap and the permittivities, and pydefect 0.10.1 for the correction"}, "notes": ["This method has missed carriers that trap themselves on low-spin Co in its oxides, so it may miss one on Co here, and a level near a band edge may in truth be deeper.", "Each charge's spin was chosen at a k-point that splits degenerate levels, and in PBEsol unless another came close there, so a higher one may be the true one. Only the nearest neighbours are listed, so longer bonds may be left out. The host's Co may turn high-spin beside a defect, which wasn't sought, so lower states may have been missed.", "HSE06 may make the gap of a non-magnetic compound of Co far too wide, as it does pyrite's by over 1 eV, so levels may lie nearer one edge or both than is given.", "The remaining notes are on the crystal's structure and ground state.", "The gap in r²SCAN is typically 20 to 30% too narrow, by our tests."], "caution": "Some of these results are doubtful; see the notes after them.", "values": {"host_band_gap_eV": 3.27, "stable_charges": [1, 0, -1], "transition_levels": [{"charges": "+1/0", "above_valence_band_eV": 0.28, "below_conduction_band_eV": 2.99}, {"charges": "0/-1", "above_valence_band_eV": 0.97, "below_conduction_band_eV": 2.3}]}, "structure": {"cell": {"a": 4.448, "c": 13.652}, "sites": [["Co", "6b", 0, 0, 0], ["B", "6a", 0, 0, 0.25], ["O", "18e", 0.3086, 0, 0.25]], "relaxed_in": "r²SCAN", "starting_structure": "a calculated one from the Open Quantum Materials Database"}, "ground_state": {"method": "r²SCAN", "program": "our DFT code", "energy_above_hull_meV_per_atom": 42, "magnetic_order": "none"}, "notes_on_the_results": {"notes": ["Charges from +3 to −1 were calculated, in a supercell of 110 atoms whose images lie 9.5 Å apart. There, at one mean-value k-point, away from Γ, VASP relaxed 16 defect structures with PBEsol, and then, with r²SCAN, the best at each charge that the defect held. A relaxation stops, often at its first step in the second functional, once it is predicted to gain under 4 meV more in the first or 8 meV in the second, and that gain is counted. One that runs out of steps may have up to 50 meV left. The size correction (after Kumagai and Oba) uses a static permittivity of 8.8.", "VASP then ran HSE06 on five of the defect's structures and on the perfect cell, with the atoms held. Those are the states that were stable in r²SCAN or might become so, and the hybrid hasn't tested any other charge. The valence-band top is the perfect cell's highest level, moved by r²SCAN's step from its k-point to the true top, and the gap of 3.3 eV is HSE06's by our DFT code.", "As the Fermi level rises through the gap, the defect's charge goes from +1 to 0, then −1. (+1/0) lies 0.28 eV above the valence-band top and 2.99 eV below the conduction-band bottom. (0/−1) lies 0.97 eV above the valence-band top and 2.30 eV below the conduction-band bottom.", "Counting from the valence-band top, the study from r²SCAN's energies, in the same gap, has (+2/+1) at 0.90 eV; (+1/0) at 1.31 eV; (0/−1) at 1.81 eV. Not all of that study's levels are settled.", "At a charge of −1, it has 3 O at 1.50 Å, where B had 3 O at 1.37 Å. At a charge of 0, with one unpaired electron and 52% of the atoms' spin on one O, it has 3 O at 1.49 to 1.55 Å, where B had 3 O at 1.37 Å. At a charge of +1, with two unpaired electrons and 48% of the atoms' spin on two O, it has 3 O at 1.51 Å, where B had 3 O at 1.37 Å.", "At a charge of +1, HSE06 leaves a force of 1.8 eV/Å, net of any in the perfect cell, on an atom, so that state might gain up to some tenths of an eV by relaxing."], "on_the_method": {"known_error": "Only two deep acceptors' levels were checked, which were 0.06 and 0.13 eV deeper than measured."}}, "run_times": {"this_property": ["Our DFT code, r²SCAN single point (10 atoms, 100 k-points): 5 s on 4 vCPUs (Intel Xeon).", "Our DFT code, HSE06 single point with band energies (10 atoms, 200 k-points, bands at 2 k-points): 50 s on 16 vCPUs (Intel Xeon).", "Our DFT code, r²SCAN single point with band energies (10 atoms, 245 k-points, bands at 4 k-points): 5 s on 4 vCPUs (Intel Xeon).", "Our DFT code, r²SCAN DFPT Γ-point phonons, permittivity and Born charges with their ground state (10 atoms, 320 k-points, further k-points of its own for the field's response): 26 s on 16 vCPUs (Intel Xeon).", "pydefect, finite-size charge corrections, 25 runs: 2 to 4 s each on 4 vCPUs, summing to 65 s.", "Its runs, timed or not, include those on the perfect crystal, and the semilocal search for the defect's structures."]}}